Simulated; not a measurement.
{"formula": "K2FeP2O7", "space_group": "P-42_1m", "property": "vacancy", "of": {"defect": "P vacancy", "charge": 0}, "method": {"name": "r²SCAN+U (U = 2.5 eV on Fe) supercell, relaxed in a fixed cell", "program": "dft", "known_error": ""}, "notes": ["Those differ slightly, which adds to the error of any difference between the runs, and can by itself fail a check.", "Only the neutral defect was calculated, though in a crystal with a gap a charged one may cost less.", "The remaining notes are on the crystal's structure and ground state.", "In our tests on oxides, the gap in r²SCAN with a U missed measured ones by 0.5 eV on average, and was about as often too wide as too narrow.", "r²SCAN+U can choose the wrong magnetic order, or give one to a crystal that really has none."], "caution": "The crystal's structure or ground state is in some doubt; see the notes after the results.", "values": {"formation_energy_with_its_atom_put_in_its_element_eV": null, "element_as": null, "change_of_net_moment_muB": null}, "structure": {"cell": {"a": 8.118, "c": 5.511}, "sites": [["K", "4e", 0.1656, 0.6656, 0.4897], ["Fe", "2a", 0, 0, 0], ["P", "4e", 0.3665, 0.8665, 0.0389], ["O", "2c", 0, 0.5, 0.863], ["O", "4e", 0.3643, 0.8643, 0.7675], ["O", "8f", 0.0763, 0.2068, 0.8385]], "relaxed_in": "r²SCAN+U (U = 2.5 eV on Fe)", "starting_structure": "a measured one from the Crystallography Open Database"}, "ground_state": {"method": "r²SCAN+U", "program": "dft", "energy_above_hull_meV_per_atom": 0, "magnetic_order": "antiferromagnetic"}, "notes_on_the_results": {"notes": ["Its energy isn't settled. It changes how the orbitals are filled over 5.0 Å away, so the supercell has left the crystal's state. In a supercell of 96 atoms that repeats every 11.5 Å, the calculation gave 10.43 eV for the vacancy, against black P (space group Cmce; measured enthalpies usually start from red P or else from white P, which lies higher). The cell's net moment changed by 3.00 μB. A lone vacancy's energy in this crystal may be very different, so nothing here counts as a value. A learned potential (PET-OMat) gave DFT its first guess. Nine further starting structures for DFT had a new bond or two between the vacancy's anions, or one anion moved into the empty site. One of the first kind gave the lowest form.", "The remaining notes are on the crystal's structure and ground state.", "Learned potentials relaxed some other structures of this formula and put them higher, and DFT didn't calculate them, so one may still be lower."]}, "run_times": {"this_property": ["The learned potential PET-OMat, relaxations of a supercell with a vacancy (95 atoms, 1 defect position): 8.3 min on 16 vCPUs (AMD EPYC).", "r²SCAN+U relaxation in a fixed cell, 12 runs (9 k-points, spin-polarised): from 3.7 min (96 atoms, 8 steps) to 31 min (95 atoms, 57 steps) on 16 vCPUs, summing to 2.3 h.", "r²SCAN+U single point (24 atoms, 64 k-points, spin-polarised): 17 s on 16 vCPUs (AMD EPYC).", "r²SCAN+U single point (24 atoms, 36 k-points, spin-polarised): 28 s on 4 vCPUs (Intel Xeon).", "r²SCAN+U single point, 5 runs (95 atoms, spin-polarised): from 2.0 min to 2.4 min (both of those: 9 k-points) on 16 vCPUs, summing to 12 min.", "r²SCAN+U single point (95 atoms, 9 k-points, spin-polarised): 8.7 min on 16 vCPUs (AMD EPYC).", "Together these used 45 vCPU-hours.", "Its runs, timed or not, include those on the perfect crystal, but not any shared ones behind its element's energy."]}}